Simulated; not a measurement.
{"formula": "NbCo2Zn", "space_group": "Fm-3m", "property": "altermagnetism and spin splitting", "method": {"name": "r²SCAN", "program": "dft", "known_error": "Its classing of a given order agreed with a second analysis for all 137 antiferromagnets in our tests, so it is as sure as the calculated order and structure."}, "notes": ["The remaining notes are on the crystal's structure and ground state.", "r²SCAN can give a metal moments that are too large, or that the real one lacks, and can choose the wrong order."], "caution": "The crystal's structure or ground state is in some doubt; see the notes after the results.", "values": {"is_altermagnet": false, "largest_spin_moment_within_a_sphere_μB": 1.37}, "structure": {"cell": {"a": 5.924}, "sites": [["Nb", "4a", 0, 0, 0], ["Co", "8c", 0.25, 0.25, 0.25], ["Zn", "4b", 0.5, 0.5, 0.5]], "relaxed_in": "r²SCAN", "starting_structure": "a calculated one from the Open Quantum Materials Database"}, "ground_state": {"method": "r²SCAN", "program": "dft", "energy_above_hull_meV_per_atom": 0, "magnetic_order": "antiferromagnetic"}, "notes_on_the_results": {"notes": ["In the calculated order, spins are opposed in 1/3 of the Co–Co pairs at 2.96 Å and in 2/3 at 4.19 Å. The real crystal's pattern can be another.", "It isn't an altermagnet, since a translation takes one spin's atoms to the other's, which makes the two spins' bands the same at every k-point. None of the orders that were searched is one.", "The remaining notes are on the crystal's structure and ground state.", "In its magnetic order, a distortion strains the crystal by up to 2.6%, which is averaged out in the structure that is given."]}}